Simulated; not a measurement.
{"formula": "Pd(IO3)2", "space_group": "Pbca", "property": "point defect", "of": {"defect": "Pd vacancy"}, "method": {"name": "HSE06 supercell at one k-point, with the atoms held where r²SCAN+rVV10 left them after a search in PBEsol, and corrected for its size", "program": "VASP 6.6.1, with our DFT code for the band gap and the permittivities, and pydefect 0.10.1 for the correction"}, "notes": ["Charges from +2 to −2 were calculated, in a supercell of 144 atoms whose images lie 11.9 Å apart. There, at one mean-value k-point, away from Γ, VASP relaxed 25 defect structures with PBEsol, and then, with r²SCAN+rVV10, the best at each charge that the defect held. A relaxation stops, often at its first step in the second functional, once it is predicted to gain under 4 meV more in the first or 8 meV in the second, and that gain is counted. One that runs out of steps may have up to 50 meV left. The size correction (after Kumagai and Oba) uses a static permittivity of 8.5 to 9.7 by axis.", "Only the nearest neighbours are listed, so longer bonds may be left out.", "In such a compound of Pd, HSE06's gap may be too wide as well as too narrow, and the levels' depths err with it.", "The remaining notes are on the crystal's structure and ground state.", "In our tests on compounds of Rh, Ir, Pd, Pt or Au with oxygen or a halogen, the gap in r²SCAN+rVV10 was typically 30 to 50% narrower than HSE06's, which may itself be too wide."], "caution": "Some of these results are doubtful; see the notes after them.", "structure": {"cell": {"a": 5.858, "b": 5.947, "c": 14.876}, "sites": [["Pd", "4a", 0, 0, 0], ["I", "8c", 0.0355, 0.076, 0.3482], ["O", "8c", 0.1178, 0.6764, 0.6054], ["O", "8c", 0.1849, -0.0138, 0.4495], ["O", "8c", 0.2429, 0.7216, 0.2853]], "relaxed_in": "r²SCAN+rVV10", "starting_structure": "a measured one from the Crystallography Open Database"}, "values": {"host_band_gap_eV": 2.85, "stable_charges": null, "transition_levels": [{"charges": "+2/0", "above_valence_band_eV": null, "below_conduction_band_eV": null}, {"charges": "0/-2", "above_valence_band_eV": null, "below_conduction_band_eV": null}]}, "ground_state": {"method": "r²SCAN+rVV10", "program": "our DFT code", "energy_above_hull_meV_per_atom": 7, "magnetic_order": "none"}, "notes_on_the_results": {"notes": ["VASP then ran HSE06 on four of the defect's structures and on the perfect cell, with the atoms held. Those are the states that were stable in r²SCAN or might become so, and the hybrid hasn't tested any other charge. The valence-band top is the perfect cell's highest level, moved by r²SCAN's step from its k-point to the true top, and the gap of 2.9 eV is HSE06's by our DFT code. These values leave out spin–orbit coupling, which narrows the ground state's gap by 0.04 eV.", "As the Fermi level rises through the gap, the defect's charge seems to go from +2 to 0, then −2. (+2/0) isn't settled, and came out 0.23 eV above the valence-band top and 2.63 eV below the conduction-band bottom. It takes more than one electron at once (negative U), and there the charge +1 lies 1.86 eV higher. (0/−2) isn't settled: at a charge of −1, the search for a trapped hole found only one that has at most a quarter of its orbital on any one atom, and whose depth this method can't give. Such a carrier can still be a small polaron that one atom shares with its neighbours. By r²SCAN or r²SCAN+rVV10, with the self-interaction taken out, most that we examined had over two thirds of their orbital on seven atoms. Whatever that state's energy, the charges 0 and −2 cross 0.84 eV above the valence-band top and 2.01 eV below the conduction-band bottom. The charge of 0 may not be stable at all, since the state at a charge of −1 may lie lower.", "Counting from the valence-band top, the study from r²SCAN+rVV10's energies, in the same gap, has (+2/0) at 0.21 eV; (0/−2) unsettled at 0.80 eV. Not all of that study's levels are settled.", "At a charge of −2, its 4 nearest O (at first 2.00 Å away) move by under 0.05 Å on average. At a charge of 0, one O atom nearby moves 1.0 Å, and then has 1 O at 1.44 Å, while one other O atom moves 0.5 Å. At a charge of +2, one O atom nearby moves 1.0 Å, and then has 1 O at 1.45 Å, while 3 other O atoms move 0.5 to 1.0 Å, and 4 atoms have between them formed 2 O–O bonds of 1.44 Å.", "At a charge of +2, HSE06 leaves a force of 1.0 eV/Å, net of any in the perfect cell, on an atom, so that state might gain up to some tenths of an eV by relaxing.", "At a charge of 0 or above, the vacancy's holes can bond the anions around it in many ways. So further starting structures brought those anions together, or moved one towards the empty site. The most promising new structures, if any, were also relaxed in r²SCAN+rVV10, and count where it finds them clearly lower. A still lower one isn't ruled out. That near the valence-band top, and at so high a charge, (+2/0) may not lie in the gap at all, given the error of the correction for the cell's size."], "on_the_method": {"known_error": "This sort of defect wasn't checked systematically, but donors' levels deeper than 0.1 eV were 0.3 eV from measured ones on average, and anion vacancies' 0.5 eV."}}, "run_times": {"this_property": ["Our DFT code, r²SCAN single point (36 atoms, 18 k-points): 19 s on 4 vCPUs (AMD EPYC).", "Our DFT code, r²SCAN single point (36 atoms, 80 k-points): 33 s on 16 vCPUs (Intel Xeon).", "Our DFT code, r²SCAN single point with band energies, 3 runs (36 atoms, 18 k-points): from 10 s (bands at 10 k-points) to 27 s (bands at 50 k-points) on 16 vCPUs, summing to 51 s.", "Our DFT code, HSE06 single point with band energies (36 atoms, 36 k-points, bands at 4 k-points): 7.5 min on 32 vCPUs (Intel Xeon).", "Our DFT code, r²SCAN single point with band energies (36 atoms, 36 k-points, bands at 4 k-points): 29 s on 16 vCPUs (Intel Xeon).", "Our DFT code, r²SCAN DFPT Γ-point phonons, permittivity and Born charges with their ground state (36 atoms, 32 k-points, further k-points of its own for the field's response): 3.0 min on 16 vCPUs (AMD EPYC).", "pydefect, finite-size charge corrections, 31 runs: 2 to 9 s each on 4 vCPUs, summing to 95 s.", "Its runs, timed or not, include those on the perfect crystal, and the semilocal search for the defect's structures."]}}